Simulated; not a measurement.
{"formula": "BaY2F8", "space_group": "C2/m", "property": "Seebeck coefficient against doping and temperature", "of": {"carriers": "holes"}, "method": {"name": "Boltzmann equation at a constant relaxation time, on HSE06's bands with spin–orbit coupling, as our own script fitted them to its levels and r²SCAN's", "program": "The DFT code and BoltzTraP2 26.3.1", "known_error": "In our only tests with gaps over 1 eV in r²SCAN, on three oxides and TiCoSb, whose gaps reach 2.2 eV, it fell short of all 14 measured coefficients, typically by a third."}, "notes": ["BoltzTraP2 interpolated the bands from 120 k-points that symmetry leaves distinct, and misses further points near the edges by about 1 meV.", "Each mass is that of one parabolic band with as many holes and the same conductivity or Seebeck coefficient.", "The values without an axis are for grains of all orientations side by side. In so low a symmetry the axes are the conductivity's principal ones, which are found anew at each doping and temperature.", "While one sign of carrier conducts, the coefficient depends on how the relaxation time changes with energy, and not on its length. The second set of values has scattering in proportion to the density of states, which in doped crystals missed measurements by more, nearly always falling short, and sometimes had the wrong sign.", "Doping only moves the Fermi level in the static crystal's bands, which is crude at 10²¹ per cm³. Phonon drag and polarons are left out, and whether the crystal can be so doped or so heated isn't calculated.", "The remaining notes are on the crystal's structure and ground state.", "The gap of a halide in r²SCAN is typically 25 to 35% too narrow, by our tests."], "caution": "Some of these results are doubtful; see the notes after them.", "values": {"net_doping_per_cm3": [1e+18, 1e+19, 1e+20, 1e+21], "seebeck_coefficient_microvolt_per_K": {"300 K": [760, 562, 365, 180], "600 K": [819, 621, 423, 224], "900 K": [866, 668, 470, 273]}, "seebeck_coefficient_with_scattering_by_density_of_states_microvolt_per_K": {"300 K": [675, 477, 281, 100], "600 K": [780, 582, 384, 192], "900 K": [840, 642, 444, 251]}, "seebeck_coefficient_by_axis_microvolt_per_K": {"best conducting": {"300 K": [770, 572, 376, 192], "600 K": [819, 621, 422, 222], "900 K": [847, 649, 451, 251]}, "second": {"300 K": [758, 560, 363, 175], "600 K": [827, 628, 430, 233], "900 K": [887, 689, 491, 296]}, "third": {"300 K": [741, 543, 346, 157], "600 K": [805, 607, 409, 211], "900 K": [868, 671, 473, 279]}}, "conductivity_over_relaxation_time_1e18_per_ohm_m_s": {"300 K": [0.002, 0.02, 0.2, 1.7], "600 K": [0.0011, 0.011, 0.1, 0.96], "900 K": [0.00079, 0.0079, 0.079, 0.75]}, "conductivity_over_relaxation_time_by_axis_1e18_per_ohm_m_s": {"best conducting": {"300 K": [0.0027, 0.027, 0.27, 2.3], "600 K": [0.0015, 0.015, 0.15, 1.4], "900 K": [0.0011, 0.011, 0.11, 1.0]}, "second": {"300 K": [0.0022, 0.022, 0.21, 1.8], "600 K": [0.0011, 0.011, 0.11, 1.0], "900 K": [0.00091, 0.0091, 0.091, 0.87]}, "third": {"300 K": [0.0012, 0.012, 0.12, 0.93], "600 K": [0.00055, 0.0055, 0.054, 0.48], "900 K": [0.0004, 0.004, 0.039, 0.37]}}, "fermi_level_below_the_valence_band_top_eV": {"300 K": [-0.17, -0.11, -0.05, 0.01], "600 K": [-0.41, -0.29, -0.17, -0.04], "900 K": [-0.65, -0.47, -0.29, -0.11]}, "conductivity_mass_in_electron_masses": {"300 K": [14, 14, 14, 17], "600 K": [27, 27, 27, 29], "900 K": [36, 36, 36, 38]}, "seebeck_mass_in_electron_masses": {"300 K": [7.9, 7.9, 7.9, 8.0], "600 K": [6.2, 6.2, 6.2, 5.9], "900 K": [6.0, 6.0, 6.0, 5.9]}, "highest_power_factor_over_relaxation_time_1e10_W_per_m_K2_s": {"300 K": 5.4, "600 K": 4.8, "900 K": 5.6}, "doping_at_that_power_factor_per_cm3": {"300 K": 1e+21, "600 K": 1e+21, "900 K": 1e+21}, "seebeck_coefficient_at_that_power_factor_microvolt_per_K": {"300 K": 182, "600 K": 224, "900 K": 273}, "gap_of_these_bands_eV": 9.5}, "structure": {"cell": {"a": 6.979, "b": 10.497, "c": 4.267, "beta": 99.88}, "sites": [["Ba", "2a", 0, 0, 0], ["Y", "4h", 0, 0.3239, 0.5], ["F", "4g", 0, 0.2587, 0], ["F", "4i", 0.3913, 0, 0.2216], ["F", "8j", 0.1873, 0.1398, 0.5629]], "relaxed_in": "r²SCAN", "starting_structure": "a calculated one from the Materials Project"}, "ground_state": {"method": "r²SCAN", "program": "dft", "energy_above_hull_meV_per_atom": 0, "magnetic_order": "none"}, "notes_on_the_results": {"notes": ["The holes are so heavy that they may hop rather than move in bands, which the calculation assumes.", "The bands are r²SCAN's, corrected by a fit to HSE06's own levels at 58 k-points. Near the edges the fit misses a point that is left out of it by about 3 meV, on average.", "The bands have a gap of 9.50 eV, against a gap of 7.98 eV in r²SCAN with spin–orbit coupling.", "Within 0.3 eV of their top, the valence bands have maxima at the zone-boundary point k = (0, 1, 0.5) (one valley), at Γ (one valley, 0.24 eV lower) and at the zone-boundary point k = (0, 1, 0) (one valley, 0.28 eV lower). Here k is in the reciprocal axes of the conventional cell. Valleys with a barrier of under 15 meV between them count as one.", "The highest power factor is sought among the dopings of 10¹⁷ to 10²¹ per cm³ that give the coefficient the carriers' own sign, and leave the Fermi level within 0.5 eV of the gap. At 600 and 900 K it is still rising at one of those limits."]}, "run_times": {"this_property": ["r²SCAN+SOC single point with band energies, 4 runs (11 atoms, 72 k-points): from 9 s (bands at 11 k-points) to 25 s (bands at 77 k-points) on 16 vCPUs, summing to 59 s.", "Gaussian-process model of a hybrid's correction to the bands, 3 runs: 1 to 2 s each on 4 vCPUs (AMD EPYC), summing to 4 s.", "HSE06+SOC single point with band energies, 2 runs (11 atoms, 24 k-points, light settings): 92 s (bands at 20 k-points) and 1.9 min (bands at 27 k-points) on 16 vCPUs (Intel Xeon).", "BoltzTraP2, band interpolation and Boltzmann transport (11 atoms, 17 bands, 120 irreducible k-points): 10 s on 4 vCPUs (AMD EPYC).", "BoltzTraP2, band interpolation and search for valleys (11 atoms, 17 bands, 120 irreducible k-points): 3 s on 4 vCPUs (AMD EPYC).", "Together these used 72 vCPU-minutes."]}}